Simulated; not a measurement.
{"step": "RhCl(PF3)2* + Al* → Rh(PF3)2* + AlCl*", "covered_by": "Al*, 18 in the cell, or 11.4 a nm²", "face": "Rh(111)", "about": "Part of a network of reactions for the thermal atomic layer deposition of Rh on itself. The slab was cut from the crystal at rev-vdW-DF2's lattice (a = 3.811 Å), and is 6.6 Å thick, with its lowest 50% of atoms held. In rev-vdW-DF2's tests of this slab with Cl, CO and an adatom, a finer k-mesh than the energies' moved an energy of adsorption by up to 0.01 eV (0.6%), a wider cell (where the site was the same) by 0.04 eV (2.1%), and more held layers by 0.06 eV (3.0%), where the percentages are of those energies' mean size. The clean slab has no moment in rev-vdW-DF2, but r²SCAN+rVV10 has a magnetic state that is 3 meV an atom lower, which isn't used.", "method": "Plane-wave PAW DFT in our DFT code. rev-vdW-DF2 made the structures and vibrations, from starts that learned potentials proposed, and r²SCAN+rVV10, optB88-vdW and RPBE are single points on those structures. optB88-vdW is close kin to rev-vdW-DF2, so their agreement shows little. RPBE has no dispersion, so it binds large fragments too weakly, to the slab and to each other. A star marks what is adsorbed. Energies are electronic, with no zero-point energy unless they say so. PET-MAD ran with D3 dispersion. The slab is Rh100, with its lowest 50 atoms held, in a cell of 1.57 nm² by 27.5 Å, with a dipole correction. Its k-mesh is 2×2 shifted for structures and 3×3 for energies, which are extrapolated from a Gaussian smearing of 0.2 eV. Each energy had a search for lower electronic states. rev-vdW-DF2's also tested for a magnet, and the other methods have spin only where it found one. In a bond or a structure the slab's atoms are marked (s) and the layer's (l), and z is from the slab's highest atom under the layer alone. Atoms count as bonded within 1.22 times the sum of their covalent radii plus 0.1 Å, and hollows of different stacking aren't told apart. Wavenumbers are with the slab held still, so by the reduced mass the stretch of a bond to one of its atoms is too low, by up to about half where that atom is much the lighter. The layer is held still too, so the stretch of a heavy atom's bond to one of its light atoms can be several times too low. The layer serves as the surface. Its atoms stay near their places in the lowest arrangement found in which all touch the slab, and none of the slab's moves by over about 1.8 Å. Each energy is taken against that layer alone. Whatever the equation names is added to the whole layer. Whether such a layer would form, or last at a process's temperature, isn't tested here. Each reactant and product is at its lowest found, in a cell of its own with the whole layer.", "the_layer_alone_in_rev-vdW-DF2": {"copies_by_their_bonds": {"Al to 3 Rh": 18}, "contacts_of_bonding_length_between_copies": {"Al–Al": 33}}, "search": "The learned potential PET-MAD began 18 scans and 40 guesses with the bonds half made, and refined the lowest. DFT tried 2 of its lowest paths, and a lower one may exist. Moves between sites are taken to be faster than the step.", "known_errors": ["Against 15 barriers of small molecules on Ru, Rh, Ir and NiAl, derived from measurements (three are those of functionals that match molecular beams, one of them RPBE), the mean absolute error was 0.41 eV (46% of the mean size) in rev-vdW-DF2, 0.50 (55%) in r²SCAN+rVV10, 0.35 (39%) in optB88-vdW and 0.16 (18%) in RPBE. On average rev-vdW-DF2 put the 7 from the gas 0.56 eV (77%) too low, the 5 splittings on the surface 0.29 eV (31%) too low and the 3 recombinations 0.28 eV (22%) too high. In rev-vdW-DF2, 29 differences between them of over 0.2 eV (0.87 on average) were 58% off, and 86% had the right sign. So rev-vdW-DF2 missed our pass mark (0.2 eV and 25%, with differences under 50% off and 85% right in sign). RPBE met it. Trends between faces are barely tested. No measured case had a halogen, a precursor or a large ligand, or was on Mo or a silicide.", "In all 26 whole reactions that were checked against tabulated enthalpies (of metal halides, carbonyls and RuO₄), all four methods put the way from the gaseous precursor to the film too far uphill, by a mean 1.6 to 1.9 eV a molecule (47% to 57% of the mean size). Their spread doesn't show this error, and how it's shared among the steps is unknown.", "That check is of clean faces. Among spectators only two values were checked, water's binding among O on Ru and CO's barrier to burning among O on Rh (with 0.44 of a layer, against the measured 0.5), and the mean absolute error was 0.18 eV (20% of the mean size) in rev-vdW-DF2, 0.33 (37%) in r²SCAN+rVV10, 0.18 (21%) in optB88-vdW and 0.27 (30%) in RPBE. These are too few for a pass.", "A lower arrangement may exist. A fragment that is no step's reactant has seldom had such a start.", "Of 161 random states and tops on covered faces, a search twice as long from another seed found one lower by over 0.1 eV for 29 (18%), by 1.12 eV at most, and only a higher one for 25. It found one for 1 of the 2 that had none.", "In 14 random cases with no spin in the narrower cells, VASP's r²SCAN+rVV10 gave the saddles' heights over their two ends within 0.008 eV of this program's on average (1.0% of their mean size), and 0.04 eV at worst."], "outcome": "On the lowest proposed path DFT found no saddle, and its start relaxed straight to the products. The top is no stationary point: DFT relaxed it with its reacting coordinates held where PET-MAD's path was highest, and with springs on any other bond within the adsorbate that was about to part.", "top_above_the_reactants_eV": {"covered": {"rev-vdW-DF2": 0.17, "r²SCAN+rVV10": 0.21, "optB88-vdW": 0.19, "RPBE": 0.13, "range": "0.08 eV, 46% of their mean size (0.04 eV without RPBE)"}}, "rates": {"about": "By transition-state theory, at kT/h over the highest in free energy of the top and the two sides, with no tunnelling, diffusion or count of equivalent paths. Where two fragments meet, a constant is per site, and is to be multiplied by both coverages. The adsorbate's atoms vibrate harmonically on a rigid slab, with imaginary modes and those under 50 cm⁻¹ raised to that, which understates the entropy of what is loosely bound. They leave out the layer's own vibrations and the entropy of its arrangements. The products apart have no energy here, so no rise to them is counted.", "°C": [200, 300, 400], "forward": {"rev-vdW-DF2_zero_point_change_to_the_top_eV": -0.01, "rev-vdW-DF2_prefactor_over_the_top_at_300_°C_per_s": "3.0e+12", "log10_rate_constant_per_s": {"rev-vdW-DF2": [10.8, 11.1, 11.3], "r²SCAN+rVV10": [10.4, 10.7, 11.0], "optB88-vdW": [10.5, 10.9, 11.1], "RPBE": [11.2, 11.4, 11.6], "range": [0.8, 0.7, 0.6], "range_without_RPBE": [0.4, 0.4, 0.3]}}}, "in_rev-vdW-DF2": {"apart": {"RhCl(PF3)2*": "Rh to 4 Al; Cl to 1 Al", "Al*": "Al to 5 Al and 3 Rh"}, "along_the_path": {"top": {"eV_against_the_top_on_the_structures_mesh": 0.0, "parting_Rh1–Cl2_Å": 2.92, "forming_Cl2–Al11_Å": 3.16, "bonded": "Rh to 4 Al; Cl to 1 Al; Al to 4 Al and 3 Rh"}, "after": {"eV_against_the_top_on_the_structures_mesh": -0.41, "parting_Rh1–Cl2_Å": 3.83, "forming_Cl2–Al11_Å": 2.24, "bonded": "Rh to 4 Al; Cl to 1 Al; Al to 4 Al and 3 Rh"}}, "at_the_top": {"bonds_to_the_slab_Å": {"Rh1–Al(l)": [2.56, 2.57, 2.63, 2.82], "Cl2–Al(l)": [2.23], "Al11–Rh(s)": [2.44, 2.44, 2.6], "Al11–Al(l)": [2.71, 2.83, 2.92, 2.99]}, "own_bonds_Å": {"Rh1–P4": 2.22, "F3–P4": 1.59, "P4–F5": 1.59, "P4–F6": 1.58, "Rh1–P8": 2.23, "F7–P8": 1.59, "P8–F9": 1.59, "P8–F10": 1.58}, "bader_charge_e": -1.1, "bader_charges_e": {"Rh1": -1.35, "Cl2": -0.78, "F3": -0.8, "P4": 2.36, "F5": -0.82, "F6": -0.79, "F7": -0.81, "P8": 2.35, "F9": -0.81, "F10": -0.79, "Al11": 1.15}, "work_function_eV": {"the_layer_alone": 4.57, "with_it": 4.89}, "wavenumbers_cm-1": "47i 18 22 32 38 45 63 77 82 88 118 161 170 185 195 202 243 244 253 259 278 333 344 348 354 473 484 771 785 796 798 803 842", "structure_Å": "Rh1 0.00 0.00 3.68; Cl2 2.80 0.78 4.01; F3 1.23 -2.63 5.30; P4 -0.06 -1.74 5.05; F5 -1.09 -2.93 4.81; F6 -0.43 -1.50 6.57; F7 -0.01 3.05 5.07; P8 -0.70 1.61 5.06; F9 -2.21 2.10 5.05; F10 -0.59 1.35 6.61; Al11 4.61 2.20 1.85; Al(l) 2.13 0.54 1.90; Al(l) -0.38 1.89 1.89; Al(l) 0.65 -1.73 1.90; Al(l) -1.85 -0.47 1.96; Rh(s) 3.44 1.22 -0.05; Rh(s) 6.13 1.24 -0.04; Rh(s) 4.79 3.59 -0.15; Al(l) 7.44 2.17 1.93; Al(l) 4.35 4.90 1.93; Al(l) 6.04 -0.34 1.93"}}, "notes": ["The equation's Al* is a further atom on the whole layer, which is often bound more weakly than the layer's own, and its coverage isn't the layer's. Handing the same piece to the layer's own atoms is another step, the plain splitting.", "Some of the clean face's values are from a cell of another width."], "doubts": ["Some of these results are doubtful; see the notes after them."], "notes_on_the_results": {"doubts": ["RhCl(PF3)2* moves an atom of the slab or the layer by 1.25 Å, so it doesn't simply lie on the face as that was cut.", "In rev-vdW-DF2 1 of 4 starts of RhCl(PF3)2* didn't stay as they were. The lowest of those became Rh(PF3)2* + Cl*, 0.00 eV above the given state, which may be short-lived.", "On PET-MAD 82 of 112 starts of RhCl(PF3)2* broke up, so it may split as it lands. Its state is only the lowest that stayed whole.", "Al* moves an atom of the slab or the layer by 1.31 Å, so it doesn't simply lie on the face as that was cut.", "The top moves an atom of the slab or the layer by 1.51 Å, so it doesn't simply lie on the face as that was cut."]}, "run_times": ["a search for a fragment's layers with the learned potential PET-MAD (131 atoms): 1,475 s on 16 vCPUs (Intel Xeon).", "anneals by molecular dynamics, and relaxations with a learned potential, and not DFT (118 atoms): 59 s on one shared H100.", "relaxations with a learned potential, and not DFT (118 atoms): 1 s on one shared H100.", "rev-vdW-DF2 relaxation of a slab in our DFT code, 5 runs (118 atoms): 87 to 235 s each on 16 vCPUs (AMD EPYC, Intel Xeon).", "rev-vdW-DF2 single point on a slab in our DFT code, with a search for lower electronic states, 4 runs (118 to 129 atoms): 148 to 2,865 s each on 16 vCPUs (Intel Xeon).", "a search for a fragment's poses with the learned potential PET-MAD (128 atoms): 2,918 s on 16 vCPUs (AMD EPYC).", "a search for a step's saddles with the learned potential PET-MAD (129 atoms): 2,711 s on 16 vCPUs (AMD EPYC).", "rev-vdW-DF2 search for a saddle and its ends in our DFT code, with the learned potential PET-MAD choosing the steps (129 atoms): 3,654 s on 16 vCPUs (Intel Xeon).", "r²SCAN+rVV10 single point on a slab in our DFT code, with a search for lower electronic states, 2 runs (118 to 129 atoms): 377 to 591 s each on 16 vCPUs (AMD EPYC, Intel Xeon).", "optB88-vdW single point on a slab in our DFT code, with a search for lower electronic states, 2 runs (118 to 129 atoms): 115 to 307 s each on 16 vCPUs (AMD EPYC, Intel Xeon).", "RPBE single point on a slab in our DFT code, with a search for lower electronic states, 2 runs (118 to 129 atoms): 132 to 293 s each on 16 vCPUs (Intel Xeon).", "rev-vdW-DF2 force constants of an adsorbate by finite differences in our DFT code, 2 runs (129 atoms): 1,068 to 1,256 s each on 16 vCPUs (AMD EPYC)."]}